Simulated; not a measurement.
{"material": "amorphous SiO₂/largely crystalline HfO₂ with an oxide layer of 50% Gd and 50% Yb", "family": "dipole layers between amorphous silica and largely crystalline hafnia", "design": {"dopant": "Gd", "codopant": "Yb", "share": 50}, "added_cations_1e14_per_cm2": {"Gd": 3.63, "Yb": 3.63}, "method": "Learned potentials made this structure. NEP89 quenched the two films, and PET-MAD relaxed them, and then, with every mass set to 25 u, melted the middle of the stack at 5000 K, held it at 3200 K for 4.5 ps, cooled it to 1400 K in 9 ps and then to 100 K, and relaxed it. r²SCAN in VASP at 420 eV (PAW, Γ point, dipole correction) then relaxed it for up to 12 steps, towards 0.12 eV/Å. Atoms tagged 0 stayed where the potentials put them, and those tagged 2 moved as one body. A threshold shift is the vacuum step of a blank, which is the same stack with a layer of HfO₂, less this stack's. The learned potential is poor for open 4f shells, so it melted Y in place of Gd, and only the DFT relaxation tells the two apart. There Gd is trivalent, with its 4f electrons held in the core, so their levels are left out of the gap. The learned potential is poor for open 4f shells, so it melted Lu in place of Yb, and only the DFT relaxation tells the two apart. There Yb is trivalent, with its 4f electrons held in the core, so their levels are left out of the gap. Our DFT code has no PAW file of Eu, Gd or Yb with 4f in the core, so VASP calculated these cells. The undoped ones are our DFT code's.", "check_against_measurements": "This method missed its check: for six elements, differences between mean shifts were 0.32 V off, where 0.25 was allowed and predicting no change gives 0.44. That supports a large change's direction, and not its size. The other quantities are unchecked. Measured with Gd alone, in other stacks: about −0.35 V from a cap of unknown dose, though +0.11 V without the gate's silicon overlayer (Caraveo-Frescas et al., Applied Physics Letters, 2012). No measured shift was compared for Yb.", "limits": "There is no silicon channel, gate metal or fixed charge, and the layer was put at the interface by hand. The potentials have no explicit long-range electrostatics. PET-MAD's energies favour large dipoles more than r²SCAN's do, so it probably exaggerates differences between layers. The slab's free faces can set its gap. The melt's height is fixed by an assumed volume for each oxide, which the added thickness mostly repeats.", "note": "This is one small glass. Its step scatters from glass to glass by 0.6 to 1.2 V, depending on the layer, so only the mean of many is a prediction. A state's shares are of its weight inside VASP's PAW spheres, and another division would give other shares.", "zero_of_the_shifts": "The blank only adds HfO₂ to HfO₂, which should shift nothing, yet its vacuum step lies 0.26 ± 0.05 V from that of the stack with no layer, for an unknown cause. So the zero of these shifts is unsure by about that much, and those from the blank were mostly more negative than the measured ones.", "threshold_shift_of_all_cells_V": {"mean": -0.424, "standard_error": 0.083, "cells": 128, "mean_from_the_stack_with_no_layer": -0.159}, "r2SCAN": {"vacuum_step_hafnia_less_silica_eV": -1.497, "slab_gap_eV": 4.115, "highest_filled_state_shares": {"O": 0.97, "Si": 0.01, "Hf": 0.0, "Gd": 0.0, "Yb": 0.01}, "lowest_empty_state_shares": {"O": 0.14, "Si": 0.0, "Hf": 0.86, "Gd": 0.0, "Yb": 0.0}, "threshold_shift_V": 0.581, "largest_force_left_eV_per_angstrom": 0.281, "dopants": {"Gd": {"effective_coordination_number": 4.76, "oxygen_bond_angstrom": 2.264, "share_of_its_oxygens_on_Si": 0.45, "share_of_its_oxygens_on_Hf": 0.75}, "Yb": {"effective_coordination_number": 5.0, "oxygen_bond_angstrom": 2.188, "share_of_its_oxygens_on_Si": 0.35, "share_of_its_oxygens_on_Hf": 0.59}}, "Si_O_Si_bridges": 42, "oxygens_on_one_Si": 13, "O_O_bonds": 0}, "structure_from_the_learned_potentials": {"cell_angstrom": [10.5, 10.5, 30.0], "elements": "O O O O O O O O O O Si O O Si O Si O Si Si Si O O Si O Si Si O O O O O O O O O Si Si Si Si O O O O Si Si Si Si O O O O O O Si O Si Si Si O Si Si O O O Si O O O O O O O O O Hf O O Hf O O O O Hf Hf O Hf Hf O O O O O O O Hf Hf Hf O O O Hf O O O O Hf O O O O O Hf Hf O O O O Hf O O O Hf Hf O O Hf Hf O O O Hf O Hf O O Hf Hf O Hf O Hf O O O O Gd Yb O O Gd O Gd O O O O Yb Yb O O Yb O O Gd", "tags": "11111101011001100110110011000111111010000000110010101101010001010100000021221212222211112112111112211221111222121222221121212211222221111121221111111111111111111111", "positions_angstrom": [[1.941, 5.212, 12.579], [6.099, 0.659, 16.867], [9.989, 10.18, 11.42], [1.534, 0.574, 10.276], [5.506, 7.468, 11.271], [10.178, 0.874, 17.026], [4.453, 9.65, 7.167], [10.378, 0.896, 13.772], [8.537, 1.467, 6.719], [8.084, 7.11, 11.095], [3.211, 4.488, 11.861], [7.376, 3.233, 5.406], [0.946, 4.693, 7.408], [5.304, 2.974, 13.764], [6.564, 3.812, 14.271], [6.876, 3.673, 9.329], [5.668, 2.308, 6.931], [6.654, 0.38, 12.359], [1.459, 2.184, 10.708], [7.638, 4.477, 6.447], [7.629, 4.64, 10.403], [6.972, 2.122, 9.794], [7.037, 1.801, 6.191], [3.736, 7.984, 9.226], [2.496, 7.896, 16.465], [0.091, 10.331, 9.897], [4.227, 7.091, 6.82], [0.634, 2.072, 6.999], [2.06, 8.692, 7.301], [10.08, 5.513, 11.417], [4.413, 4.044, 12.869], [3.811, 5.562, 10.698], [5.84, 0.112, 10.972], [0.038, 2.256, 11.552], [10.134, 5.653, 14.023], [10.15, 5.696, 7.431], [6.911, 7.687, 12.107], [1.544, 3.213, 7.737], [5.978, 0.838, 9.578], [6.539, 0.26, 5.814], [0.088, 8.867, 9.133], [5.784, 6.479, 8.796], [7.687, 3.846, 7.945], [4.573, 2.698, 8.057], [7.165, 0.208, 15.732], [4.678, 6.827, 10.013], [0.469, 8.68, 7.551], [9.09, 5.178, 6.306], [7.101, 9.273, 12.538], [5.279, 3.87, 8.971], [5.98, 10.128, 14.698], [10.352, 9.984, 6.775], [2.656, 2.972, 11.461], [9.688, 1.062, 12.294], [9.738, 0.863, 8.906], [0.501, 6.046, 12.674], [5.798, 6.813, 7.189], [8.828, 5.785, 10.43], [4.536, 1.378, 9.013], [9.944, 0.983, 7.305], [3.575, 8.362, 7.637], [7.927, 9.254, 16.042], [6.461, 5.6, 6.36], [5.704, 1.573, 13.0], [6.073, 9.755, 7.03], [4.462, 2.426, 18.721], [9.519, 5.755, 8.925], [6.605, 8.215, 6.878], [3.15, 3.108, 7.396], [6.627, 10.364, 8.446], [1.504, 2.949, 9.325], [10.481, 7.232, 7.034], [4.674, 1.235, 22.777], [10.168, 7.89, 20.196], [1.172, 7.956, 24.166], [1.169, 9.21, 22.583], [1.249, 2.43, 18.806], [6.42, 5.371, 23.066], [6.331, 2.551, 20.657], [1.174, 6.484, 22.779], [6.42, 3.996, 24.536], [8.168, 9.212, 22.584], [9.921, 5.373, 23.066], [4.673, 2.704, 24.168], [2.47, 6.324, 16.023], [1.183, 3.772, 20.435], [10.031, 1.18, 19.143], [1.294, 3.32, 15.849], [8.171, 6.487, 22.776], [9.909, 5.055, 20.928], [8.146, 1.346, 15.236], [1.174, 3.958, 22.586], [7.73, 7.391, 19.405], [6.481, 9.922, 20.751], [3.034, 6.362, 19.244], [1.223, 9.067, 20.522], [2.878, 1.104, 19.175], [2.923, 1.557, 24.594], [2.921, 3.998, 24.545], [4.954, 7.416, 19.295], [8.143, 3.564, 20.439], [9.916, 1.558, 24.594], [2.923, 6.808, 24.594], [6.287, 5.131, 20.765], [8.252, 2.116, 18.947], [6.404, 6.018, 18.761], [4.399, 2.438, 15.062], [6.421, 9.248, 24.542], [8.172, 1.24, 22.768], [4.671, 6.486, 22.775], [2.903, 2.564, 20.711], [9.919, 0.122, 23.067], [4.558, 9.006, 20.464], [6.42, 6.805, 24.593], [9.921, 6.808, 24.592], [4.677, 9.211, 22.581], [4.668, 3.959, 22.585], [2.921, 0.122, 23.066], [1.292, 5.22, 18.882], [10.003, 2.582, 20.671], [1.17, 1.234, 22.783], [4.642, 3.683, 20.417], [4.673, 7.956, 24.166], [9.952, 10.379, 20.953], [2.922, 9.249, 24.535], [8.171, 2.706, 24.162], [4.125, 0.318, 15.519], [3.012, 1.098, 16.994], [8.171, 3.964, 22.58], [6.426, 1.555, 24.591], [8.17, 7.956, 24.167], [9.92, 3.999, 24.538], [6.424, 0.119, 23.066], [2.97, 5.117, 20.916], [2.912, 10.369, 20.958], [10.017, 2.153, 15.584], [8.368, 8.981, 20.428], [8.683, 9.98, 18.748], [1.171, 2.708, 24.171], [2.807, 7.802, 20.677], [2.922, 5.37, 23.071], [9.916, 9.249, 24.539], [1.174, 10.287, 18.958], [4.462, 4.97, 18.637], [4.455, 10.252, 18.983], [6.078, 7.97, 15.43], [0.512, 5.374, 15.933], [6.894, 6.945, 13.599], [9.918, 6.91, 17.065], [1.208, 9.471, 13.668], [3.942, 8.642, 16.043], [3.238, 3.244, 16.792], [2.268, 7.875, 18.085], [6.646, 6.233, 16.64], [9.221, 3.946, 15.95], [0.86, 7.61, 12.713], [9.704, 6.164, 19.062], [7.828, 5.198, 14.971], [8.048, 4.791, 18.835], [8.09, 1.182, 12.311], [9.846, 9.075, 17.059], [1.235, 8.766, 15.781], [3.011, 10.44, 14.01], [6.334, 1.034, 18.993]]}, "structure_after_r2SCAN": {"cell_angstrom": [10.5, 10.5, 30.0], "elements": "O O O O O O O O O O Si O O Si O Si O Si Si Si O O Si O Si Si O O O O O O O O O Si Si Si Si O O O O Si Si Si Si O O O O O O Si O Si Si Si O Si Si O O O Si O O O O O O O O O Hf O O Hf O O O O Hf Hf O Hf Hf O O O O O O O Hf Hf Hf O O O Hf O O O O Hf O O O O O Hf Hf O O O O Hf O O O Hf Hf O O Hf Hf O O O Hf O Hf O O Hf Hf O Hf O Hf O O O O Gd Yb O O Gd O Gd O O O O Yb Yb O O Yb O O Gd", "tags": "11111101011001100110110011000111111010000000110010101101010001010100000021221212222211112112111112211221111222121222221121212211222221111121221111111111111111111111", "positions_angstrom": [[1.959, 5.187, 12.565], [6.181, 0.101, 16.338], [10.037, 10.17, 11.399], [1.56, 0.563, 10.275], [5.544, 7.431, 11.237], [10.359, 0.772, 16.628], [4.453, 9.65, 7.167], [10.461, 0.889, 13.664], [8.537, 1.467, 6.719], [8.161, 7.071, 10.985], [3.233, 4.514, 11.801], [7.376, 3.233, 5.406], [0.946, 4.693, 7.408], [5.456, 3.108, 13.522], [6.689, 3.953, 14.086], [6.876, 3.673, 9.329], [5.668, 2.308, 6.931], [6.645, 0.382, 12.339], [1.496, 2.185, 10.7], [7.638, 4.477, 6.447], [7.635, 4.607, 10.41], [6.985, 2.112, 9.757], [7.037, 1.801, 6.191], [3.736, 7.984, 9.226], [2.657, 7.889, 16.127], [0.105, 10.332, 9.87], [4.227, 7.091, 6.82], [0.634, 2.072, 6.999], [2.06, 8.692, 7.301], [10.111, 5.376, 11.343], [4.45, 4.199, 12.816], [3.766, 5.583, 10.624], [5.797, 0.084, 10.956], [0.048, 2.263, 11.491], [10.207, 5.838, 13.862], [10.15, 5.696, 7.431], [7.006, 7.704, 11.958], [1.544, 3.213, 7.737], [5.978, 0.838, 9.578], [6.539, 0.26, 5.814], [0.088, 8.867, 9.133], [5.784, 6.479, 8.796], [7.687, 3.846, 7.945], [4.573, 2.698, 8.057], [7.375, 0.227, 15.222], [4.679, 6.832, 9.996], [0.469, 8.68, 7.551], [9.09, 5.178, 6.306], [7.305, 9.256, 12.229], [5.279, 3.87, 8.971], [6.235, 10.455, 13.995], [10.352, 9.984, 6.775], [2.7, 2.974, 11.443], [9.693, 1.069, 12.224], [9.738, 0.863, 8.906], [0.558, 6.06, 12.478], [5.798, 6.813, 7.189], [8.847, 5.722, 10.399], [4.536, 1.378, 9.013], [9.944, 0.983, 7.305], [3.575, 8.362, 7.637], [8.205, 9.308, 15.383], [6.461, 5.6, 6.36], [5.796, 1.874, 12.568], [6.073, 9.755, 7.03], [4.642, 2.238, 18.244], [9.519, 5.755, 8.925], [6.605, 8.215, 6.878], [3.15, 3.108, 7.396], [6.627, 10.364, 8.446], [1.504, 2.949, 9.325], [10.481, 7.232, 7.034], [4.821, 1.017, 22.233], [10.298, 7.732, 19.711], [1.318, 7.738, 23.622], [1.316, 8.992, 22.039], [1.396, 2.308, 18.327], [6.567, 5.154, 22.522], [6.49, 2.379, 20.143], [1.321, 6.267, 22.235], [6.567, 3.779, 23.992], [8.314, 8.994, 22.04], [10.068, 5.155, 22.522], [4.82, 2.486, 23.624], [2.738, 6.256, 15.9], [1.321, 3.626, 19.906], [10.185, 1.019, 18.701], [1.445, 3.287, 15.477], [8.318, 6.27, 22.232], [10.072, 4.87, 20.394], [8.216, 1.537, 15.13], [1.321, 3.741, 22.042], [7.834, 7.208, 19.013], [6.615, 9.75, 20.239], [3.153, 6.211, 18.704], [1.398, 8.859, 19.964], [3.014, 0.94, 18.679], [3.07, 1.339, 24.05], [3.068, 3.78, 24.001], [5.056, 7.263, 18.74], [8.295, 3.372, 19.929], [10.063, 1.34, 24.05], [3.07, 6.59, 24.05], [6.394, 4.953, 20.293], [8.422, 1.967, 18.448], [6.514, 5.857, 18.358], [4.62, 2.409, 14.813], [6.568, 9.03, 23.998], [8.318, 1.022, 22.224], [4.818, 6.269, 22.231], [3.05, 2.388, 20.199], [10.066, -0.096, 22.523], [4.685, 8.829, 19.941], [6.567, 6.588, 24.049], [10.068, 6.59, 24.048], [4.824, 8.993, 22.037], [4.815, 3.742, 22.041], [3.068, -0.096, 22.522], [1.414, 5.099, 18.307], [10.158, 2.416, 20.191], [1.317, 1.017, 22.239], [4.787, 3.487, 19.916], [4.82, 7.738, 23.622], [10.099, 10.197, 20.433], [3.068, 9.031, 23.991], [8.318, 2.488, 23.618], [4.266, 0.337, 15.119], [3.118, 1.033, 16.55], [8.318, 3.746, 22.036], [6.573, 1.337, 24.047], [8.317, 7.739, 23.623], [10.066, 3.782, 23.994], [6.57, -0.098, 22.522], [3.092, 4.941, 20.358], [3.047, 10.166, 20.435], [10.18, 2.187, 15.337], [8.522, 8.821, 19.922], [8.792, 9.825, 18.239], [1.318, 2.49, 23.626], [2.968, 7.592, 20.193], [3.069, 5.152, 22.527], [10.063, 9.031, 23.995], [1.307, 10.177, 18.478], [4.59, 4.792, 18.15], [4.569, 10.088, 18.484], [6.242, 8.025, 15.255], [0.72, 5.343, 15.652], [7.01, 6.976, 13.462], [10.031, 6.889, 16.661], [1.344, 9.482, 13.208], [4.059, 8.653, 15.652], [3.4, 3.266, 16.458], [2.357, 7.908, 17.752], [6.836, 6.269, 16.334], [9.444, 4.001, 15.731], [0.98, 7.591, 12.292], [9.77, 6.029, 18.588], [8.06, 5.277, 14.728], [8.143, 4.627, 18.371], [8.121, 1.168, 12.295], [10.016, 9.026, 16.56], [1.397, 8.641, 15.339], [3.187, 10.417, 13.62], [6.506, 0.829, 18.474]]}, "run_times": ["melt and quench of 2 cells with the learned potential PET-MAD, 64 runs (164 atoms): 2,868 to 4,470 s each on 4 vCPUs (AMD EPYC, Intel Xeon).", "r²SCAN relaxation in VASP, 128 runs (164 atoms): 917 to 5,126 s each on 16 vCPUs (AMD EPYC, Intel Xeon).", "HSE06 single point in VASP, 4 runs (164 atoms): 1,371 to 2,022 s each on 16 vCPUs (AMD EPYC, Intel Xeon)."]}